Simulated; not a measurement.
{"formula": "LiSc2SbO6", "space_group": "R3", "property": "electric field gradients and quadrupole couplings", "method": {"name": "r²SCAN", "program": "dft", "known_error": "In our tests on 74 crystals, 83 quadrupole couplings of various elements lay typically 10% from the measured ones, and within 25% four times in five, though small ones can be far off."}, "notes": ["The gradients are for atoms at rest. Vzz is the tensor's principal value of largest size. A coupling is the size of eQVzz/h, for the isotope's tabulated quadrupole moment Q (Stone, IAEA, INDC(NDS)-0833, 2021). A site's number counts its element's sites in the structure's order.", "Spin–orbit coupling is left out, which can move the gradients at and beside Sb. In our tests it moved some heavy elements' by next to nothing, and Bi's in Bi₂Se₃ by over half.", "The remaining notes are on the crystal's structure and ground state.", "The gap in r²SCAN is typically 20 to 30% too narrow, by our tests."], "values": {"sites": {"Li": {"Vzz_1e21_V_per_m2": 0.148, "asymmetry": 0.0, "isotope": "7Li", "quadrupole_coupling_size_MHz": 0.143, "highest_NQR_line_MHz": 0.072}, "Sc1": {"Vzz_1e21_V_per_m2": 2.64, "asymmetry": 0.0, "isotope": "45Sc", "quadrupole_coupling_size_MHz": 14.1, "highest_NQR_line_MHz": 3.01}, "Sc2": {"Vzz_1e21_V_per_m2": 0.68, "asymmetry": 0.0, "isotope": "45Sc", "quadrupole_coupling_size_MHz": 3.6, "highest_NQR_line_MHz": 0.771}, "Sb": {"Vzz_1e21_V_per_m2": 1.16, "asymmetry": 0.0, "Vzz_axis": "along c", "isotope": "121Sb", "quadrupole_coupling_size_MHz": 15.2, "highest_NQR_line_MHz": 4.56}, "O1": {"Vzz_1e21_V_per_m2": 8.19, "asymmetry": 0.34, "isotope": "17O", "quadrupole_coupling_size_MHz": 5.07, "highest_NQR_line_MHz": 1.49}, "O2": {"Vzz_1e21_V_per_m2": 6.24, "asymmetry": 0.45, "isotope": "17O", "quadrupole_coupling_size_MHz": 3.86, "highest_NQR_line_MHz": 1.12}}}, "structure": {"cell": {"a": 5.279, "c": 14.368}, "sites": [["Li", "3a", 0, 0, 0], ["Sc", "3a", 0, 0, 0.2277], ["Sc", "3a", 0, 0, 0.7328], ["Sb", "3a", 0, 0, 0.5299], ["O", "9b", 0.0024, 0.3533, 0.7974], ["O", "9b", 0.0493, 0.6766, 0.289]], "relaxed_in": "r²SCAN", "starting_structure": "a calculated one from the Alexandria database"}, "ground_state": {"method": "r²SCAN", "program": "dft", "energy_above_hull_meV_per_atom": 42, "magnetic_order": "none"}, "notes_on_the_results": {"notes": ["By Löwdin's projections, Sb's p orbital along the axis of Vzz holds 0.60 electrons, and the two across it 0.60 each on average. These counts move charge from anions to cations, so they compare only between sites with like neighbours, and to about 0.03 electron. In our tests an imbalance of under 0.2 electron followed the gradient poorly."]}, "run_times": {"this_property": ["r²SCAN single point with electric field gradients (10 atoms, 7×7×7 k-mesh): 17 s on 4 vCPUs (Intel Xeon).", "r²SCAN single point (10 atoms, 7×7×7 k-mesh): 18 s on 4 vCPUs (Intel Xeon).", "Together these used 2.3 vCPU-minutes."]}}